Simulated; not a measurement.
{"formula": "HfTi2As", "space_group": "Cmcm", "property": "orbital make-up of the electronic states", "method": {"name": "r²SCAN, with Löwdin's projections of the states", "program": "our DFT code", "known_error": "In our tests on 61 crystals, our DFT code and VASP agreed within 0.05 eV on a centre and 1 point on a share nine times in ten, but another choice of orbitals often changes a share by 10 to 60% of itself, and typically moves a centre by 0.1 eV, or by 0.3 for an early metal's d and 0.7 for a metal's p."}, "notes": ["Our DFT code projects the states on free atoms' orbitals, made orthogonal by Löwdin's method, and our own script averages over energy, so counts and shares are approximate.", "A shell's centre is the mean energy of the middle 80% of its filled states, over all its element's atoms, and its marks are the means around their 10% and 90% points. Its count includes its share of the bonds, so a formally empty shell has one too.", "Energies are from the Fermi level, and states are counted down to −17 eV. A shell may have gaps between its marks, so its centre is a mean and needn't be a level. Weight in a distant band can pull a mark far out, and the centre too.", "Densities of states are of both spins, and are converged to about 5%, except beside narrow peaks and in dips. Those at the Fermi level are averaged over about 0.1 eV, so beside a steep edge they take in its tail.", "The rest of the states lies in shells that aren't named, such as most elements' outer s, or in no orbital, as between the atoms. Most metals' empty p shells aren't projected on, so their neighbours' counts and shares take in part of that weight.", "These states are calculated without spin–orbit coupling, which would split Hf 5d."], "caution": "The crystal's structure or ground state is in some doubt; see the notes after the results.", "values": {"filled_shells": {"Hf 5d": {"electrons_per_atom": 3.2, "centre_eV": -1.74, "lower_mark_eV": -5.5, "upper_mark_eV": -0.4}, "Ti 3d": {"electrons_per_atom": 2.9, "centre_eV": -1.38, "lower_mark_eV": -4.4, "upper_mark_eV": -0.3}, "As 4s": {"electrons_per_atom": 1.5, "centre_eV": -12.13, "lower_mark_eV": -12.7, "upper_mark_eV": -9.8}, "As 4p": {"electrons_per_atom": 3.8, "centre_eV": -4.29, "lower_mark_eV": -5.7, "upper_mark_eV": -2.1}}, "states_at_the_fermi_level_per_eV_per_atom": 0.59, "mean_states_per_eV_per_atom_in_ranges_from_the_fermi_level": {"−1.5 to 0 eV": 1.09, "−0.3 to 0 eV": 0.8, "0 to 0.3 eV": 0.55, "0 to 1.5 eV": 0.84}, "shares_at_the_fermi_level_percent": {"Ti 3d": 71, "Hf 5d": 20, "As 4p": 2, "the rest": 7}, "states_at_the_fermi_level_per_eV_per_atom_of_its_element": {"Hf 5d": 0.47, "Ti 3d": 0.83, "As 4s": 0.011, "As 4p": 0.039}}, "structure": {"cell": {"a": 3.514, "b": 9.989, "c": 7.982}, "sites": [["Hf", "4c", 0, 0.0552, 0.25], ["Ti", "8f", 0, 0.3621, 0.0401], ["As", "4c", 0, 0.7705, 0.25]], "relaxed_in": "r²SCAN", "starting_structure": "a calculated one from the Alexandria database"}, "ground_state": {"method": "r²SCAN", "program": "our DFT code", "energy_above_hull_meV_per_atom": 0, "magnetic_order": "antiferromagnetic", "kind_of_order_is_decided_in_this_method": false}, "notes_on_the_results": {"notes": ["Within 1.5 eV of the Fermi level the density of states, per eV and atom and averaged over about 0.1 eV, is highest (1.53) at −1.00 eV. It stays above half of that from −1.58 to −0.12 eV, which reaches beyond those 1.5 eV. Within 1.5 eV of the Fermi level it is lowest (0.52) at +0.35 eV.", "The remaining notes are on the crystal's structure and ground state.", "The magnetic order is undecided, since the lowest states are too close to rank with confidence. Only some starts reach its moments, and DFT often gives such a metal moments that the real one lacks, so this one's may not be real."]}, "run_times": {"this_property": ["Our DFT code, r²SCAN single point with density of states (16 atoms, 200 k-points, 1,197-point k-mesh for the density of states, spin-polarised): 2.4 min on 16 vCPUs (AMD EPYC)."]}}